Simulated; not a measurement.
{"formula": "W2FeB2", "space_group": "Immm", "property": "orbital make-up of the electronic states", "method": {"name": "r²SCAN, with Löwdin's projections of the states", "program": "our DFT code", "known_error": "In our tests on 61 crystals, our DFT code and VASP agreed within 0.05 eV on a centre and 1 point on a share nine times in ten, but another choice of orbitals often changes a share by 10 to 60% of itself, and typically moves a centre by 0.1 eV, or by 0.3 for an early metal's d and 0.7 for a metal's p."}, "notes": ["Our DFT code projects the states on free atoms' orbitals, made orthogonal by Löwdin's method, and our own script averages over energy, so counts and shares are approximate.", "A shell's centre is the mean energy of the middle 80% of its filled states, over all its element's atoms, and its marks are the means around their 10% and 90% points. Its count includes its share of the bonds, so a formally empty shell has one too.", "Energies are from the Fermi level, and states are counted down to −12 eV, or −17 for W 5d and B 2p. A shell may have gaps between its marks, so its centre is a mean and needn't be a level. Weight in a distant band can pull a mark far out, and the centre too.", "Densities of states are of both spins, and are converged to about 5%, except beside narrow peaks and in dips. Those at the Fermi level are averaged over about 0.1 eV, so beside a steep edge they take in its tail.", "The rest of the states lies in shells that aren't named, such as most elements' outer s, or in no orbital, as between the atoms. Most metals' empty p shells aren't projected on, so their neighbours' counts and shares take in part of that weight.", "These states are calculated without spin–orbit coupling, which would split W 5d.", "The remaining notes are on the crystal's structure and ground state.", "A real form can lie above another if it is made at high pressure or temperature. DFT can also misrank two forms, as r²SCAN puts rutile above anatase, and hcp Co above bcc.", "r²SCAN puts the magnetic metals Cr, Fe and Co too low in energy beside many of their compounds, so one that has been made can seem unstable, most of all where that element is among its competing phases.", "r²SCAN can give a metal moments that are too large, or that the real one lacks, and can choose the wrong order."], "caution": "The crystal's structure or ground state is in some doubt; see the notes after the results.", "values": {"filled_shells": {"W 5d": {"electrons_per_atom": 4.9, "centre_eV": -3.83, "lower_mark_eV": -7.8, "upper_mark_eV": -0.9}, "Fe 3d": {"electrons_per_atom": 6.8, "centre_eV": -2.77, "lower_mark_eV": -5.4, "upper_mark_eV": -0.6}, "B 2p": {"electrons_per_atom": 2.6, "centre_eV": -5.25, "lower_mark_eV": -9.0, "upper_mark_eV": -2.4}}, "states_at_the_fermi_level_per_eV_per_atom": 0.41, "mean_states_per_eV_per_atom_in_ranges_from_the_fermi_level": {"−1.5 to 0 eV": 0.48, "−0.3 to 0 eV": 0.48, "0 to 0.3 eV": 0.35, "0 to 1.5 eV": 0.46}, "shares_at_the_fermi_level_percent": {"W 5d": 46, "Fe 3d": 42, "B 2p": 7, "the rest": 4}, "states_at_the_fermi_level_per_eV_per_atom_of_its_element": {"W 5d": 0.48, "Fe 3d": 0.87, "B 2p": 0.074}}, "structure": {"cell": {"a": 3.12, "b": 4.64, "c": 7.143}, "sites": [["W", "4i", 0, 0, 0.2967], ["Fe", "2b", 0, 0.5, 0.5], ["B", "4g", 0, 0.3027, 0]], "relaxed_in": "r²SCAN", "starting_structure": "a calculated one from the Materials Project"}, "ground_state": {"method": "r²SCAN", "program": "our DFT code", "energy_above_hull_meV_per_atom": 16, "magnetic_order": "antiferromagnetic", "kind_of_order_is_decided_in_this_method": false}, "notes_on_the_results": {"notes": ["Within 1.5 eV of the Fermi level the density of states, per eV and atom and averaged over about 0.1 eV, is highest (0.79) at +1.05 eV. Within 1.5 eV of the Fermi level it is lowest (0.32) at +0.30 eV.", "The remaining notes are on the crystal's structure and ground state.", "The crystal lies 16 meV per atom above another structure of this formula, one from the Materials Project in space group P4/mbm.", "The magnetic order is undecided, since the lowest states are too close to rank with confidence.", "In its magnetic order, a distortion strains the crystal by up to 0.3%, which is averaged out in the structure that is given."]}, "run_times": {"this_property": ["Our DFT code, r²SCAN single point with density of states (10 atoms, 12×12×12 k-mesh, 23×23×23 k-mesh for the density of states, spin-polarised): 2.1 min on 16 vCPUs (AMD EPYC)."]}}